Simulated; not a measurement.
{"formula": "PdBi", "space_group": "Cmc2_1", "property": "electric field gradients and quadrupole couplings", "method": {"name": "r²SCAN", "program": "our DFT code", "known_error": "In our tests on 74 crystals, 83 quadrupole couplings of various elements lay typically 10% from the measured ones, and within 25% four times in five, though small ones can be far off."}, "notes": ["The gradients are for atoms at rest. Vzz is the tensor's principal value of largest size. A coupling is the size of eQVzz/h, for the isotope's tabulated quadrupole moment Q (Stone, IAEA, INDC(NDS)-0833, 2021, and for Bi arXiv:2503.19488). A site's number counts its element's sites in the structure's order. The gradients are calculated with harder PAW data than usual, which can change the gradients at elements other than Bi by about a tenth.", "Spin–orbit coupling is left out, which can move the gradients at and beside Bi. In our tests it moved some heavy elements' by next to nothing, and Bi's in Bi₂Se₃ by over half."], "caution": "Some of these results are doubtful; see the notes after them.", "structure": {"cell": {"a": 8.769, "b": 7.298, "c": 10.725}, "sites": [["Pd", "4a", 0, 0.0876, 0], ["Pd", "4a", 0, 0.3262, 0.4932], ["Pd", "8b", 0.2454, 0.3794, 0.6671], ["Bi", "4a", 0, 0.1235, 0.7276], ["Bi", "4a", 0, 0.3646, 0.2241], ["Bi", "8b", 0.2278, 0.3778, 0.9445]], "relaxed_in": "r²SCAN", "starting_structure": "a calculated one from the Materials Project"}, "values": {"sites": {"Pd1": {"Vzz_1e21_V_per_m2": -2.46, "asymmetry": 0.71, "isotope": "105Pd", "quadrupole_coupling_size_MHz": 39.2, "highest_NQR_line_MHz": 10.9}, "Pd2": {"Vzz_1e21_V_per_m2": 1.72, "asymmetry": 0.69, "isotope": "105Pd", "quadrupole_coupling_size_MHz": 27.5, "highest_NQR_line_MHz": 7.66}, "Pd3": {"Vzz_1e21_V_per_m2": 3.19, "asymmetry": 0.95, "isotope": "105Pd", "quadrupole_coupling_size_MHz": 50.9, "highest_NQR_line_MHz": 13.6}, "Bi1": {"Vzz_1e21_V_per_m2": 7.54, "asymmetry": 0.26, "Vzz_axis": "at 45° to its shortest bond (to Pd)", "isotope": "209Bi", "quadrupole_coupling_size_MHz": 76.9, "highest_NQR_line_MHz": 12.8}, "Bi2": {"Vzz_1e21_V_per_m2": -17.6, "asymmetry": 0.18, "Vzz_axis": "along a", "isotope": "209Bi", "quadrupole_coupling_size_MHz": 180, "highest_NQR_line_MHz": 29.9}, "Bi3": {"Vzz_1e21_V_per_m2": -14.8, "asymmetry": 0.5, "Vzz_axis": "at 31° to its shortest bond (to Pd)", "isotope": "209Bi", "quadrupole_coupling_size_MHz": 151, "highest_NQR_line_MHz": 24.6}}}, "ground_state": {"method": "r²SCAN", "program": "our DFT code", "energy_above_hull_meV_per_atom": 42, "magnetic_order": "none"}, "notes_on_the_results": {"notes": ["At Bi2, a coarser mesh of k-points changes the gradient by 6%.", "By Löwdin's projections, Bi1's p orbital along the axis of Vzz holds 1.00 electrons, and the two across it 1.05 each on average; Bi2's p orbital along the axis of Vzz holds 1.08 electrons, and the two across it 1.00 each on average; Bi3's p orbital along the axis of Vzz holds 1.07 electrons, and the two across it 1.01 each on average. These counts move charge from anions to cations, so they compare only between sites with like neighbours, and to about 0.03 electron. In our tests an imbalance of under 0.2 electron followed the gradient poorly.", "The gradient at Pd1, Pd2 and Pd3 is what is left of large parts that cancel. In our repeats of gradients over 0.3 × 10²¹ V/m² that passed our other checks, our DFT code's and VASP's sizes differed by over a quarter at 3 of 36 sites of Pd and 12 of 55 of Pt.", "At Pd1, Pd2 and Pd3, a coarser mesh of k-points may change the gradient by up to a quarter, or by 0.04 × 10²¹ V/m² where it is small.", "Where the asymmetry is near 1, Vzz's sign and axis say little.", "The remaining notes are on the crystal's structure and ground state.", "The crystal lies 42 meV per atom above another structure of this formula, a measured one (COD 9004224) in space group P6_3/mmc.", "Spin–orbit coupling takes the ground state's density of states at the Fermi level from 0.41 to 0.51 per eV per atom."]}, "run_times": {"this_property": ["Our DFT code, r²SCAN single point with electric field gradients, 2 runs (16 atoms, 800 eV cutoff): 75 s (288 k-points) and 2.5 min (640 k-points) on 16 vCPUs (AMD EPYC).", "Our DFT code, r²SCAN single point (16 atoms, 288 k-points): 41 s on 16 vCPUs (AMD EPYC).", "Together these used 70 vCPU-minutes."]}}